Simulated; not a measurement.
{"formula": "Ca2Cu4ZnGa3", "space_group": "P-4m2", "property": "plasma frequency and Fermi velocity", "method": {"name": "r²SCAN", "program": "The DFT code and BoltzTraP2 26.3.1", "known_error": "In our tests on 28 metals, its plasma frequencies missed the measured ones by 13% in the median and were mostly too high, most of all in the magnets Fe and FeSn, at 1.7 and 2.6 times the measured."}, "notes": ["BoltzTraP2 interpolated the bands from 720 irreducible k-points. The sums over the Fermi surface are at 300 K, without spin–orbit coupling. The plasma frequency is Drude's, unscreened. All electrons are taken to have one mean free path λ, which isn't calculated. Correlations that make electrons heavier are left out."], "values": {"plasma_frequency_eV": 5.88, "rms_fermi_velocity_1e5_m_per_s": 7.19, "resistivity_times_mean_free_path_1e-16_ohm_m2": 10.8, "lowest_plasma_frequency_eV": 5.37, "highest_plasma_frequency_eV": 6.13, "resistivity_times_mean_free_path_along_best_axis_1e-16_ohm_m2": 9.69, "resistivity_times_mean_free_path_along_worst_axis_1e-16_ohm_m2": 14.3}, "structure": {"cell": {"a": 4.206, "c": 9.851}, "sites": [["Ca", "2g", 0, 0.5, 0.2469], ["Cu", "1a", 0, 0, 0], ["Cu", "1b", 0.5, 0.5, 0], ["Cu", "2g", 0, 0.5, 0.6299], ["Zn", "1c", 0.5, 0.5, 0.5], ["Ga", "1d", 0, 0, 0.5], ["Ga", "2g", 0, 0.5, 0.8757]], "relaxed_in": "r²SCAN", "starting_structure": "a calculated one from the Alexandria database"}, "ground_state": {"method": "r²SCAN", "program": "dft", "energy_above_hull_meV_per_atom": 35, "magnetic_order": "none"}, "notes_on_the_results": {"notes": ["The plasma frequency is 6.13 eV in the ab plane and 5.37 along c, with a root mean square of 5.88. On their own k-mesh, these sums have 0.45 states per eV and atom at the Fermi level.", "The resistivity times λ is 9.69 × 10⁻¹⁶ Ω m² in the ab plane and 14.3 along c, with a harmonic mean of 10.8."]}, "run_times": {"this_property": ["r²SCAN single point with band energies (10 atoms, 256 k-points, bands at 56 k-points): 32 s on 4 vCPUs (AMD EPYC).", "r²SCAN single point with band energies, 6 runs (10 atoms, 256 k-points): from 18 s (bands at 126 k-points) to 33 s (bands at 720 k-points) on 16 vCPUs (AMD EPYC), summing to 2.7 min.", "BoltzTraP2, band interpolation and Boltzmann transport, 4 runs (10 atoms, 8 bands): from 9 s (56 irreducible k-points) to 11 s (720 irreducible k-points) on 4 vCPUs (Intel Xeon), summing to 40 s.", "Together these used 48 vCPU-minutes."]}}